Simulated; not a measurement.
{"formula": "VOCl", "space_group": "Pmmn", "property": "relaxed structure and ground state", "method": {"name": "MS2", "program": "VASP 6.6.1", "in_general": "The crystal is relaxed with density functional theory in VASP, a plane-wave PAW code, using MS2, a meta-GGA functional, with spin. DFT starts from a learned potential's guess (PET-MAD or PET-OMat) where that lies near the starting structure, and from the starting structure too where the guess goes far. A few collinear magnetic orders are tried wherever a moment survives, and the relaxation keeps the starting symmetry unless such an order lowers it. All this is at 0 K, for perfectly ordered crystals, without zero-point energy, spin–orbit coupling, a Hubbard U or long-range dispersion forces. VASP gives the energies, forces and stresses, and our own optimiser moves the atoms and the cell, with the stress corrected for the finite cutoff. In our tests, runs on one structure settled in states up to 0.17 eV per atom apart, and volumes were up to 8% too small."}, "structure": {"origin_choice": 2, "cell": {"a": 3.319, "b": 3.766, "c": 8.438}, "sites": [["V", "2a", 0.25, 0.25, 0.1084], ["O", "2b", 0.25, 0.75, 0.0416], ["Cl", "2b", 0.25, 0.75, 0.6899]], "relaxed_in": "MS2", "starting_structure": "a measured one from the Crystallography Open Database", "before_relaxation": {"space_group": "Pmmn", "origin_choice": 2, "cell": {"a": 3.3, "b": 3.78, "c": 7.91}, "sites": [["V", "2a", 0.25, 0.25, 0.1148], ["O", "2b", 0.25, 0.75, 0.0458], ["Cl", "2b", 0.25, 0.75, 0.6721]]}}, "values": {"volume_Å3_per_atom": 17.58, "density_g_per_cm3": 3.22, "formation_energy_eV_per_atom": -2.167, "band_gap_eV": 1.42, "least_direct_gap_eV": 1.5, "magnetic_order": "antiferromagnetic", "net_spin_moment_μB_per_formula_unit": 0.0, "largest_atomic_spin_moment_μB": 1.48}, "measured": ["Measured at an unlisted temperature: a = 3.300 Å, b = 3.780 Å and c = 7.910 Å (Haase and Brauer, Acta Crystallographica B 31, 2521, 1975; COD 2106692). The relaxed volume is 6.9% larger. In the measured cell, the relaxed fractional coordinates put every atom within 0.15 Å of its measured place."], "notes_on_the_results": {"notes": ["Relaxed VOCl: space group Pmmn, 6 atoms in the primitive cell, 17.58 Å³ per atom, 3.22 g/cm³", "Neighbours: V has 4 O (2 at 1.97 and 2 at 2.09 Å) and 2 Cl at 2.38 Å. O has 4 V (2 at 1.97 and 2 at 2.09 Å). Cl has 2 V at 2.38 Å (89° apart). The shortest V–V distance is 3.11 Å.", "The strongest bonds, judged by their lengths, form layers, and the shortest contact between those is Cl–Cl at 4.07 Å.", "DFT ends in this structure both from the starting structure and from a learned potential's guess.", "Formation energy: −2.167 eV per atom, from bcc V (space group Im-3m), O₂ molecules and Cl₂ molecules.", "Magnetism: antiferromagnetic, with no net moment. Spins are opposed in half of the V–V pairs at 3.11 Å and in all at 3.32 Å. The spins form alternating (110) layers, 2.5 Å apart. The pairs that O bridges at over 140° are V–O–V at 3.77 Å (147°), all opposed. The moments within atomic spheres, whose radii are about 0.4 of each atom's shortest bond and so grow with it, are V ±1.48 μB.", "This is the lowest state found from nine collinear starts. On the structure relaxed from parallel spins, rougher runs with fewer k-points give the states these energies in meV per V, by the share of V–V pairs that are opposed: this order (half at 3.11 Å, all at 3.34 Å, all at 3.76 Å and half at 7.04 Å), −18.0; half at 3.11 Å, none at 3.34 Å, all at 3.76 Å and half at 7.04 Å, −10.6; 1/4 at 3.11 Å, half at 3.34 Å, half at 3.76 Å and 3/4 at 7.04 Å, −8.6; half at 3.11 Å, all at 3.34 Å, none at 3.76 Å and half at 7.04 Å, −4.3; parallel, 0. With each relaxed and with the full k-points, this state lies 21 meV per V below parallel spins. The list leaves out further states, from −0.1 up.", "This order strains the crystal by up to 0.4%, which is averaged out in the structure above.", "Band gap (MS2): 1.42 eV, indirect. The least direct gap is 1.50 eV. That is in the zone of the magnetic cell, which is twice as large as the crystal's primitive cell and folds its bands."]}, "run_times": {"this_calculation": ["VASP, MS2 single point, 15 runs: from 1.7 min (6 atoms, 40 k-points, spin-polarised, light settings) to 12 min (12 atoms, 54 k-points, spin-polarised, light settings) on 4 vCPUs, summing to 77 min.", "VASP, MS2 single point (24 atoms, 32 k-points, spin-polarised, light settings): 8.4 min on 16 vCPUs (AMD EPYC).", "The learned potential PET-OMat, finite-difference Hessian to precondition DFT's relaxation, 7 runs: from 8 s (6 atoms) to 11 s (12 atoms) on 4 vCPUs (Intel Xeon), summing to 63 s.", "VASP, MS2 relaxation, 7 runs (spin-polarised): from 5.4 min (6 atoms, 192 k-points, 3 steps) to 18 min (12 atoms, 96 k-points, 3 steps) on 16 vCPUs, summing to 73 min.", "VASP, MS2 single point with band energies (12 atoms, 96 k-points, bands at 137 k-points, spin-polarised): 21 min on 16 vCPUs (AMD EPYC).", "Together these used 33 vCPU-hours."]}}